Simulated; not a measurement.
{"material": "amorphous Zr₆₇W₂₁Si₁₂", "nominal_atomic_percent": {"Si": 12.0, "W": 21.0, "Zr": 67.0}, "how_its_cells_were_made": "The learned potential PET-MAD-S 1.6 cooled 6 melts of about 100 atoms (starting temperature 2600 to 3000 K) at 29 to 33 K/ps, with its pressure corrected to DFT's, to 45% of their starting temperature, and then to 300 K in a few ps. VASP, in r²SCAN at one k-point, without spin, then relaxed each glass's atoms and volume at 0 K. So fast a quench leaves more disorder than a real glass has, and the composition may really crystallise or unmix.", "cell": "Number 2 of 6. One cell's values scatter about the glass's.", "atoms_in_the_cell": {"Si": 12, "W": 21, "Zr": 67}, "structure": {"method": "A learned potential's quench, relaxed in r²SCAN by VASP.", "cubic_cell_side_angstrom": 12.733, "positions_angstrom": {"Si": [[9.12, 11.59, 0.69], [8.19, 12.26, 10.17], [5.7, 9.85, 9.85], [3.41, 12.37, 7.58], [2.07, 1.2, 2.89], [5.23, 2.48, 0.75], [8.45, 7.79, 6.56], [1.57, 7.78, 1.58], [11.59, 5.33, 2.63], [12.59, 10.61, 5.87], [4.35, 7.06, 7.7], [4.18, 0.46, 11.98]], "W": [[5.67, 7.74, 11.42], [4.91, 9.87, 4.38], [0.12, 1.46, 11.99], [10.25, 7.9, 8.32], [10.31, 9.21, 5.63], [0.99, 4.87, 6.09], [10.79, 7.65, 3.55], [11.4, 10.33, 8.12], [10.71, 1.69, 4.05], [10.3, 12.66, 8.87], [9.48, 1.11, 1.83], [1.47, 6.85, 11.71], [11.77, 6.11, 11.19], [7.91, 5.37, 5.82], [7.2, 6.9, 0.44], [8.39, 7.24, 3.9], [12.26, 1.21, 1.71], [8.93, 5.52, 8.26], [2.97, 11.25, 10.17], [8.32, 0.68, 4.66], [3.64, 7.72, 0.23]], "Zr": [[5.45, 12.66, 5.33], [1.73, 6.48, 8.37], [9.29, 2.93, 6.81], [2.63, 11.37, 5.1], [2.08, 3.53, 8.16], [10.25, 10.34, 10.96], [6.23, 4.64, 8.0], [6.36, 2.96, 5.4], [4.96, 2.76, 10.76], [11.82, 7.66, 0.69], [2.63, 1.81, 5.6], [3.83, 3.39, 3.09], [3.95, 5.6, 10.19], [12.54, 7.91, 6.49], [1.93, 12.26, 0.48], [12.22, 2.59, 6.32], [10.14, 0.84, 11.71], [4.42, 0.09, 2.14], [6.78, 7.59, 8.75], [5.5, 12.5, 9.64], [11.86, 2.19, 9.44], [5.87, 7.37, 5.41], [7.59, 0.41, 7.42], [5.95, 8.52, 2.12], [11.71, 5.23, 8.4], [9.85, 4.32, 10.77], [9.09, 8.99, 1.56], [3.07, 9.88, 2.35], [4.93, 10.04, 7.23], [9.18, 3.82, 3.47], [0.5, 3.35, 3.58], [2.38, 1.17, 9.92], [7.65, 10.23, 5.13], [7.43, 10.02, 11.87], [6.5, 5.15, 2.94], [6.95, 0.5, 12.54], [12.57, 8.51, 9.92], [0.0, 11.84, 10.39], [6.85, 1.85, 2.74], [3.72, 6.66, 3.04], [9.46, 5.89, 1.07], [7.04, 11.44, 2.45], [11.81, 11.37, 0.78], [1.68, 10.04, 7.96], [3.36, 8.5, 9.96], [4.83, 2.06, 7.78], [0.1, 12.67, 4.12], [3.81, 4.93, 5.92], [8.37, 10.21, 8.3], [7.98, 3.28, 0.41], [0.5, 0.06, 7.44], [0.83, 6.58, 3.93], [1.43, 9.64, 12.29], [1.39, 5.17, 1.13], [7.87, 2.26, 9.75], [2.85, 8.19, 5.6], [4.6, 10.53, 12.41], [11.37, 3.51, 0.55], [10.79, 5.55, 5.48], [1.07, 4.13, 10.91], [10.27, 12.26, 6.18], [2.47, 2.45, 0.42], [4.62, 5.12, 0.41], [10.12, 11.3, 3.34], [0.07, 9.51, 3.32], [7.04, 5.17, 10.91], [9.17, 7.48, 11.01]]}}, "density": {"method": "The volume that VASP's r²SCAN gave after the learned potential's quench.", "known_error": "Against 31 measured amorphous metals it was 3% high on average, and its root-mean-square error in a change was 9%.", "g_per_cm3": 8.29}, "resistivity": {"method": "Calculated by the Kubo–Greenwood formula, in r²SCAN without spin, by our plane-wave PAW DFT code, at 500 eV on a shifted 3×3×3 mesh. The formula's delta function is broadened to a half-width of 0.1 eV at 1/e of its height. The conductivity is averaged over the axes. The structure is VASP's relaxed one, with no thermal motion, so the temperature enters only by the Fermi function. Spin–orbit coupling, localisation beyond the cell, and a real sample's impurities, voids and surfaces are left out.", "known_error": "It narrowly missed our bar on 93 measured amorphous metals with under 40% of Mn, Fe and Co. It was about 10% low on average, and the root-mean-square error of the logarithm was 26% (32% among films), against 53% for one constant. By a split made afterwards, the 71 that are based on transition metals give 21% against 28%, with 83% of clearly different pairs in the right order, where our bar is 85%. All ten that measure over 300 µΩ cm came out at 0.4 to 0.7 of that. Only one of the 93 held nitrogen, and none was a boride or phosphide of an early transition metal.", "at_300_k_microohm_cm": 158.0, "at_other_broadenings_microohm_cm": {"0.05 eV": 160.0, "0.2 eV": 151.0, "0.4 eV": 147.0}, "notes_on_the_results": {"cautions": ["Among the checked alloys that were calculated at 100 to 200 µΩ cm, one constant did as well as this method (22%), so a small difference from another such alloy may not be real."]}}, "density_of_states": {"method": "Our sums over the same levels, in r²SCAN without spin, by our plane-wave PAW DFT code, each broadened by exp(−x²/s²) with s = 0.15 eV, and counting both spins.", "known_error": "It wasn't checked against measurements. A measured Sommerfeld coefficient is larger than the bare one, by the electrons' coupling to vibrations and spins.", "at_the_fermi_level_per_ev_and_atom": 0.92}, "run_times": ["r²SCAN ground state and Kubo–Greenwood sums in our DFT code (100 atoms): 344 s on 16 vCPUs (AMD EPYC)."]}